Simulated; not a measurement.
{"series": "Permittivity and gap: anatase TiO₂ with 1 Sn for Ti in 8 formula units, as a (001) film under biaxial strain", "what_changes": "the strain", "about": "These values are gathered from the members' own records, and the series may have further members that aren't given here. A pair of members is compared in the methods that have both. The methods disagree on it if two put it in opposite orders, each by more than any stated margin, and it's otherwise too close to tell if one is within that margin. Signs are counted likewise. A percentage is null where the mean size is within the margin. Agreement between methods doesn't show that they're right.", "quantities": [{"quantity": "1000 over the static permittivity normal to the film", "methods_and_checks": ["DFT in VASP at 0 K, in small ordered cells, from structures that the learned potential PET-MAD proposed. Each functional has its own relaxations. A ferroelectric cell's permittivity is that of one frozen domain. So a dopant or strain that makes it more polar can lower it here, and yet raise it at room temperature, by bringing the Curie point nearer. No such permittivity has a check against measurements. Of the checks against measurements that bear on such cells, r²SCAN+rVV10 passed 1 and missed 4, as the members' records say. It missed the check of changes with doping and alloying. A doped cell is one arrangement in one shape of cell, either of which can decide the sign of a change."], "members": [{"member": "−2%", "note": "Its own record lists a doubt.", "r²SCAN+rVV10": 43.5, "PBEsol": 42.0, "LDA": 45.4}, {"member": "0%", "r²SCAN+rVV10": 42.1, "PBEsol": 40.2, "LDA": 43.4}, {"member": "+2%", "note": "By formal charges, its ions' shifts give a polarisation in µC/cm² of 0.8 in r²SCAN+rVV10, 1.4 in PBEsol and 0 in the LDA. Its own record lists a doubt.", "r²SCAN+rVV10": 37.7, "PBEsol": 33.9, "LDA": 42.7}], "agreement": {"margin": 0.5, "all methods": {"on_each_member's_sign": {"agree": 3, "disagree": 0}, "on_each_pair's_order": {"agree": 3, "disagree": 0}}, "PBEsol against r²SCAN+rVV10": {"on_each_member's_sign": {"agree": 3, "disagree": 0}, "on_each_pair's_order": {"agree": 3, "disagree": 0}, "mean_difference": -2.4, "mean_absolute_difference_as_percent_of_the_mean_size": 5.8, "mean_absolute_difference_in_changes_between_members_as_percent_of_their_mean_size": 39.7}, "LDA against r²SCAN+rVV10": {"on_each_member's_sign": {"agree": 3, "disagree": 0}, "on_each_pair's_order": {"agree": 3, "disagree": 0}, "mean_difference": 2.73, "mean_absolute_difference_as_percent_of_the_mean_size": 6.7, "mean_absolute_difference_in_changes_between_members_as_percent_of_their_mean_size": 63.8}}}, {"quantity": "1000 over the mean static permittivity", "methods_and_checks": ["DFT in VASP at 0 K, in small ordered cells, from structures that the learned potential PET-MAD proposed. Each functional has its own relaxations. A ferroelectric cell's permittivity is that of one frozen domain. So a dopant or strain that makes it more polar can lower it here, and yet raise it at room temperature, by bringing the Curie point nearer. No such permittivity has a check against measurements. Of the checks against measurements that bear on such cells, r²SCAN+rVV10 passed 1 and missed 4, as the members' records say. It missed the check of changes with doping and alloying. A doped cell is one arrangement in one shape of cell, either of which can decide the sign of a change."], "members": [{"member": "−2%", "note": "Its own record lists a doubt.", "r²SCAN+rVV10": 31.6, "PBEsol": 30.0, "LDA": 33.7}, {"member": "0%", "r²SCAN+rVV10": 22.4, "PBEsol": 20.3, "LDA": 24.6}, {"member": "+2%", "note": "By formal charges, its ions' shifts give a polarisation in µC/cm² of 0.8 in r²SCAN+rVV10, 1.4 in PBEsol and 0 in the LDA. Its own record lists a doubt.", "r²SCAN+rVV10": 11.6, "PBEsol": 11.0, "LDA": 12.2}], "agreement": {"margin": 0.4, "all methods": {"on_each_member's_sign": {"agree": 3, "disagree": 0}, "on_each_pair's_order": {"agree": 3, "disagree": 0}}, "PBEsol against r²SCAN+rVV10": {"on_each_member's_sign": {"agree": 3, "disagree": 0}, "on_each_pair's_order": {"agree": 3, "disagree": 0}, "mean_difference": -1.43, "mean_absolute_difference_as_percent_of_the_mean_size": 6.6, "mean_absolute_difference_in_changes_between_members_as_percent_of_their_mean_size": 7.5}, "LDA against r²SCAN+rVV10": {"on_each_member's_sign": {"agree": 3, "disagree": 0}, "on_each_pair's_order": {"agree": 3, "disagree": 0}, "mean_difference": 1.63, "mean_absolute_difference_as_percent_of_the_mean_size": 7.5, "mean_absolute_difference_in_changes_between_members_as_percent_of_their_mean_size": 8.0}}}, {"quantity": "the permittivity between fields of ±1 MV/cm normal to the film", "methods_and_checks": ["DFT in VASP at 0 K, in small ordered cells, from structures that the learned potential PET-MAD proposed. Each functional has its own relaxations. Of the checks against measurements that bear on such cells, r²SCAN+rVV10 passed none and missed 1, as the members' records say. A doped cell is one arrangement in one shape of cell, either of which can decide the sign of a change."], "members": [{"member": "−2%", "note": "Its own record lists a doubt.", "r²SCAN+rVV10": 23.0, "PBEsol": 23.7, "LDA": 22.1}, {"member": "0%", "r²SCAN+rVV10": 23.8, "PBEsol": 24.8, "LDA": 22.9}, {"member": "+2%", "note": "Its own record lists a doubt.", "r²SCAN+rVV10": 26.5, "PBEsol": 29.4, "LDA": 23.4}], "agreement": {"margin": 0.7, "all methods": {"on_each_member's_sign": {"agree": 3, "disagree": 0}, "on_each_pair's_order": {"agree": 2, "disagree": 0, "too_close_to_tell": 1}}, "PBEsol against r²SCAN+rVV10": {"on_each_member's_sign": {"agree": 3, "disagree": 0}, "on_each_pair's_order": {"agree": 3, "disagree": 0}, "mean_difference": 1.53, "mean_absolute_difference_as_percent_of_the_mean_size": 6.3, "mean_absolute_difference_in_changes_between_members_as_percent_of_their_mean_size": 62.9}, "LDA against r²SCAN+rVV10": {"on_each_member's_sign": {"agree": 3, "disagree": 0}, "on_each_pair's_order": {"agree": 2, "disagree": 0, "too_close_to_tell": 1}, "mean_difference": -1.63, "mean_absolute_difference_as_percent_of_the_mean_size": 6.7, "mean_absolute_difference_in_changes_between_members_as_percent_of_their_mean_size": 62.9}}}, {"quantity": "the gap, in eV", "methods_and_checks": ["DFT in VASP at 0 K, in small ordered cells, from structures that the learned potential PET-MAD proposed. Each functional has its own relaxations, but for the hybrids and any G₀W₀, which are on the r²SCAN+rVV10 structures. Of the checks against measurements that bear on such cells, HSE06 passed 1 and missed none, as the members' records say. A doped cell is one arrangement in one shape of cell, either of which can decide the sign of a change."], "members": [{"member": "−2%", "note": "Its own record lists a doubt.", "r²SCAN+rVV10": 2.82, "PBEsol": 2.42, "LDA": 2.42, "HSE06": 3.99, "dielectric-dependent hybrid": 3.9}, {"member": "0%", "r²SCAN+rVV10": 2.58, "PBEsol": 2.18, "LDA": 2.16, "HSE06": 3.74, "dielectric-dependent hybrid": 3.64}, {"member": "+2%", "note": "Its own record lists a doubt.", "r²SCAN+rVV10": 2.4, "PBEsol": 2.03, "LDA": 1.96, "HSE06": 3.57, "dielectric-dependent hybrid": 3.46}], "agreement": {"margin": 0.02, "all methods": {"on_each_member's_sign": {"agree": 3, "disagree": 0}, "on_each_pair's_order": {"agree": 3, "disagree": 0}}, "PBEsol against r²SCAN+rVV10": {"on_each_member's_sign": {"agree": 3, "disagree": 0}, "on_each_pair's_order": {"agree": 3, "disagree": 0}, "mean_difference": -0.39, "mean_absolute_difference_as_percent_of_the_mean_size": 15.0, "mean_absolute_difference_in_changes_between_members_as_percent_of_their_mean_size": 7.1}, "LDA against r²SCAN+rVV10": {"on_each_member's_sign": {"agree": 3, "disagree": 0}, "on_each_pair's_order": {"agree": 3, "disagree": 0}, "mean_difference": -0.42, "mean_absolute_difference_as_percent_of_the_mean_size": 16.2, "mean_absolute_difference_in_changes_between_members_as_percent_of_their_mean_size": 9.5}, "HSE06 against r²SCAN+rVV10": {"on_each_member's_sign": {"agree": 3, "disagree": 0}, "on_each_pair's_order": {"agree": 3, "disagree": 0}, "mean_difference": 1.17, "mean_absolute_difference_as_percent_of_the_mean_size": 44.9, "mean_absolute_difference_in_changes_between_members_as_percent_of_their_mean_size": 2.4}, "dielectric-dependent hybrid against r²SCAN+rVV10": {"on_each_member's_sign": {"agree": 3, "disagree": 0}, "on_each_pair's_order": {"agree": 3, "disagree": 0}, "mean_difference": 1.07, "mean_absolute_difference_as_percent_of_the_mean_size": 41.0, "mean_absolute_difference_in_changes_between_members_as_percent_of_their_mean_size": 4.8}}}]}